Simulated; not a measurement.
{"material": "amorphous SiO₂/largely crystalline HfO₂ with an oxide layer of 50% Mg and 50% Tm, at 3.6×10¹⁴ cations/cm²", "family": "thinner and thicker dipole layers between amorphous silica and largely crystalline hafnia", "design": {"dopant": "Mg", "codopant": "Tm", "share": 50, "cations": 4}, "added_cations_1e14_per_cm2": {"Mg": 1.81, "Tm": 1.81}, "method": "Learned potentials made this structure. NEP89 quenched the two films, and PET-MAD relaxed them, and then, with every mass set to 25 u, melted the middle of the stack at 5000 K, held it at 3200 K for 4.5 ps, cooled it to 1400 K in 9 ps and then to 100 K, and relaxed it. r²SCAN in our DFT code at 500 eV (PAW, Γ point, dipole correction) then relaxed it for up to 12 steps, towards 0.12 eV/Å. Atoms tagged 0 stayed where the potentials put them, and those tagged 2 moved as one body. The undoped stacks' and crystalline oxides' values were calculated beforehand in our DFT code, with the same PAW files. A threshold shift is the vacuum step of a blank, which is the same stack with a layer of HfO₂, less this stack's. The learned potential is poor for open 4f shells, so it melted Lu in place of Tm, and only the DFT relaxation tells the two apart. There Tm is trivalent, with its 4f electrons held in the core, so their levels are left out of the gap. The blank's layer has as many cations as this one. What HSE06 adds to the blank is taken from a blank with eight. No cell was tested for whether bonds still join the silica to the hafnia.", "check_against_measurements": "At this dose the method failed its check. With La, Al and Y, mean shifts from the blank were 0.165 V off, where predicting no shift gives 0.166, though the three came out in the measured order. From the stack with no layer, which wasn't the check's zero, they were 0.05 V off. The measured values were interpolated or scaled from other doses, and the other elements and quantities are unchecked at this one. Measured with Mg alone, in other stacks: −0.2 V (Ritzenthaler et al., ICICDT 2015) and −0.5 V (Sato et al., VLSI Symposium 2008), both at unknown doses. No measured shift was compared for Tm.", "limits": "There is no silicon channel, gate metal or fixed charge, and the layer was put at the interface by hand. The potentials have no explicit long-range electrostatics. PET-MAD's energies favour large dipoles more than r²SCAN's do, so it probably exaggerates differences between layers. The slab's free faces can set its gap. The melt's height is fixed by an assumed volume for each oxide, which the added thickness mostly repeats.", "note": "This is one small glass. Its step scatters from glass to glass by 0.6 to 1.2 V, depending on the layer, so only the mean of many is a prediction. A state's shares are as our DFT code divides it among the atoms, and another division would give other shares.", "caution": "Some of these results are doubtful; see the notes after them.", "zero_of_the_shifts": "The blank only adds HfO₂ to HfO₂, which should shift nothing, yet its vacuum step lies 0.21 ± 0.05 V from that of the stack with no layer, for an unknown cause. So the zero of these shifts is unsure by about that much, and those from the blank were mostly more negative than the measured ones.", "threshold_shift_of_all_cells_V": {"mean": -0.26, "standard_error": 0.084, "cells": 127, "mean_from_the_stack_with_no_layer": -0.047}, "r2SCAN": {"vacuum_step_hafnia_less_silica_eV": -1.111, "slab_gap_eV": 4.002, "highest_filled_state_shares": {"O": 0.95, "Si": 0.0, "Hf": 0.05, "Mg": 0.0, "Tm": 0.0}, "lowest_empty_state_shares": {"O": 0.51, "Si": 0.01, "Hf": 0.44, "Mg": 0.03, "Tm": 0.01}, "threshold_shift_V": -1.206, "largest_force_left_eV_per_angstrom": 0.043, "dopants": {"Mg": {"effective_coordination_number": 3.94, "oxygen_bond_angstrom": 2.049, "share_of_its_oxygens_on_Si": 0.62, "share_of_its_oxygens_on_Hf": 0.5}, "Tm": {"effective_coordination_number": 5.25, "oxygen_bond_angstrom": 2.189, "share_of_its_oxygens_on_Si": 0.18, "share_of_its_oxygens_on_Hf": 0.82}}, "Si_O_Si_bridges": 43, "oxygens_on_one_Si": 10, "O_O_bonds": 0}, "structure_from_the_learned_potentials": {"cell_angstrom": [10.5, 10.5, 28.0], "elements": "O O Si O Si O O O O O Si Si O O O O O O O Si O O Si O O O O O Si O O O O Si O Si O Si O O Si O O O Si O O O Si O Si Si Si Si Si O O O O O O O O O Si Si Si Si O Si O Si Hf O O O Hf Hf O O O O O O Hf Hf O O O O O O O O O O O O O O O Hf Hf O O Hf Hf O O Hf Hf O O O Hf O O Hf Hf Hf O Hf O O O O O Hf O O Hf Hf O Hf O O O O Hf Hf O O Hf Hf O O O Mg O Tm Tm O Mg", "tags": "000100110111100000111011001101010000010101100100101111111100111110000000112212212121222121111221222222112111122221221122112121122211211112121112111111111", "positions_angstrom": [[3.497, 2.172, 6.414], [4.709, 10.22, 8.741], [0.591, 2.062, 8.776], [7.526, 2.614, 9.654], [2.102, 1.363, 6.424], [1.678, 7.81, 5.316], [0.744, 2.381, 10.352], [2.306, 4.891, 16.122], [9.574, 1.588, 8.432], [8.661, 0.348, 10.569], [6.642, 3.948, 9.89], [10.453, 5.664, 11.788], [6.979, 5.148, 11.008], [1.025, 2.388, 5.759], [9.637, 4.157, 6.507], [4.038, 8.484, 5.968], [7.383, 0.137, 8.383], [5.687, 0.768, 6.574], [4.937, 8.502, 10.618], [5.387, 5.1, 11.527], [9.565, 6.354, 10.683], [10.448, 8.305, 9.049], [4.565, 1.003, 9.736], [9.584, 8.917, 12.195], [1.365, 6.654, 7.697], [8.922, 6.267, 8.128], [8.112, 8.298, 9.934], [2.385, 7.81, 9.962], [2.509, 8.99, 6.074], [5.56, 0.538, 10.939], [2.26, 10.498, 5.549], [3.122, 1.21, 10.454], [4.19, 7.248, 8.345], [8.236, 1.189, 9.251], [9.948, 6.637, 5.781], [6.011, 10.142, 7.715], [7.526, 5.428, 6.087], [3.975, 7.413, 9.949], [5.747, 3.474, 6.489], [4.683, 9.337, 13.033], [4.978, 2.168, 7.029], [8.377, 1.843, 15.794], [1.357, 5.218, 10.996], [4.911, 2.234, 8.672], [9.001, 5.64, 6.636], [7.063, 9.296, 12.07], [5.216, 6.1, 6.449], [1.629, 1.094, 7.973], [1.028, 3.645, 11.302], [0.963, 3.523, 8.136], [5.531, 9.559, 11.686], [9.226, 7.272, 9.384], [4.799, 1.876, 14.214], [2.745, 1.558, 11.996], [8.432, 9.347, 11.187], [4.311, 6.068, 10.787], [5.268, 5.205, 13.119], [2.32, 3.18, 12.196], [6.573, 4.87, 8.542], [2.074, 9.091, 7.627], [7.907, 4.09, 14.41], [4.101, 3.126, 14.902], [8.996, 1.872, 13.365], [4.564, 0.571, 15.174], [7.869, 2.449, 14.359], [6.244, 4.941, 6.935], [4.938, 7.596, 6.977], [1.471, 7.997, 8.622], [6.199, 8.6, 7.249], [1.042, 6.544, 6.098], [1.518, 5.007, 5.814], [0.704, 3.779, 6.534], [7.685, 1.213, 17.528], [0.722, 5.345, 18.89], [6.326, 6.501, 20.868], [9.826, 3.978, 20.679], [6.421, 4.12, 18.502], [8.075, 5.386, 21.161], [8.071, 9.265, 22.614], [4.955, 7.73, 18.284], [6.325, 3.977, 20.677], [7.982, 10.306, 18.957], [2.825, 6.501, 20.87], [1.509, 0.75, 12.615], [4.574, 5.387, 21.16], [1.074, 0.138, 21.146], [8.078, 6.826, 22.681], [4.614, 10.33, 18.992], [9.824, 1.258, 20.86], [10.114, 9.927, 14.932], [10.498, 6.18, 13.321], [0.186, 2.376, 18.018], [5.919, 2.243, 17.594], [4.572, 9.266, 22.618], [4.575, 6.826, 22.684], [1.399, 0.962, 15.78], [6.322, 9.229, 20.665], [4.573, 4.012, 22.63], [9.825, 6.504, 20.859], [4.573, 1.57, 22.675], [9.825, 9.232, 20.663], [6.326, 7.976, 22.251], [6.445, 5.664, 14.736], [2.489, 7.134, 17.674], [2.825, 9.227, 20.664], [0.905, 6.081, 17.03], [9.684, 3.99, 18.583], [8.059, 2.739, 18.72], [4.084, 1.505, 12.836], [1.074, 5.386, 21.159], [9.825, 7.974, 22.246], [1.076, 4.012, 22.631], [1.074, 1.57, 22.677], [7.792, 6.97, 14.522], [2.825, 7.975, 22.252], [2.824, 1.253, 20.859], [2.262, 8.66, 14.702], [1.181, 9.441, 16.224], [9.825, 2.72, 22.259], [6.324, 2.719, 22.257], [3.407, 9.613, 16.798], [0.205, 1.126, 14.046], [8.073, 4.012, 22.633], [0.844, 3.12, 14.577], [2.823, 3.977, 20.676], [10.094, 4.589, 16.563], [3.078, 2.298, 17.585], [4.573, 0.137, 21.145], [1.07, 6.825, 22.681], [6.324, 1.254, 20.863], [4.397, 0.972, 17.181], [1.45, 2.809, 16.626], [8.074, 1.57, 22.679], [3.043, 8.752, 18.642], [8.036, 5.267, 18.975], [0.079, 7.649, 16.146], [1.296, 9.577, 18.263], [1.073, 9.265, 22.617], [4.152, 8.915, 14.87], [8.074, 0.14, 21.146], [6.382, 2.006, 13.955], [6.318, 10.213, 16.97], [6.278, 9.137, 18.62], [2.824, 2.719, 22.255], [4.73, 5.048, 18.987], [4.898, 7.081, 15.317], [10.131, 4.034, 12.093], [9.856, 4.48, 14.428], [6.142, 5.0, 16.646], [4.21, 5.955, 17.146], [9.537, 8.01, 14.084], [5.224, 3.641, 10.732], [2.622, 4.063, 14.173]]}, "structure_after_r2SCAN": {"cell_angstrom": [10.5, 10.5, 28.0], "elements": "O O Si O Si O O O O O Si Si O O O O O O O Si O O Si O O O O O Si O O O O Si O Si O Si O O Si O O O Si O O O Si O Si Si Si Si Si O O O O O O O O O Si Si Si Si O Si O Si Hf O O O Hf Hf O O O O O O Hf Hf O O O O O O O O O O O O O O O Hf Hf O O Hf Hf O O Hf Hf O O O Hf O O Hf Hf Hf O Hf O O O O O Hf O O Hf Hf O Hf O O O O Hf Hf O O Hf Hf O O O Mg O Tm Tm O Mg", "tags": "000100110111100000111011001101010000010101100100101111111100111110000000112212212121222121111221222222112111122221221122112121122211211112121112111111111", "positions_angstrom": [[3.497, 2.172, 6.414], [4.709, 10.22, 8.741], [0.591, 2.062, 8.776], [7.528, 2.619, 9.649], [2.102, 1.363, 6.424], [1.678, 7.81, 5.316], [0.754, 2.374, 10.346], [2.244, 4.865, 16.109], [9.574, 1.588, 8.432], [8.657, 0.352, 10.57], [6.639, 3.947, 9.89], [10.414, 5.648, 11.77], [6.979, 5.147, 11.004], [1.025, 2.388, 5.759], [9.637, 4.157, 6.507], [4.038, 8.484, 5.968], [7.383, 0.137, 8.383], [5.687, 0.768, 6.574], [4.925, 8.509, 10.626], [5.387, 5.101, 11.52], [9.535, 6.355, 10.672], [10.448, 8.305, 9.049], [4.57, 1.002, 9.735], [9.592, 8.89, 12.146], [1.365, 6.654, 7.697], [8.922, 6.267, 8.128], [8.096, 8.309, 9.901], [2.384, 7.81, 9.96], [2.509, 8.99, 6.074], [5.568, 0.539, 10.936], [2.26, 10.498, 5.549], [3.123, 1.21, 10.443], [4.19, 7.248, 8.345], [8.236, 1.189, 9.251], [9.948, 6.637, 5.781], [6.011, 10.142, 7.715], [7.526, 5.428, 6.087], [3.972, 7.416, 9.949], [5.747, 3.474, 6.489], [4.706, 9.347, 13.044], [4.978, 2.168, 7.029], [8.346, 1.801, 15.771], [1.334, 5.219, 10.999], [4.911, 2.234, 8.672], [9.001, 5.64, 6.636], [7.07, 9.286, 12.06], [5.216, 6.1, 6.449], [1.629, 1.094, 7.973], [1.012, 3.643, 11.293], [0.963, 3.523, 8.136], [5.534, 9.564, 11.687], [9.218, 7.279, 9.373], [4.766, 1.868, 14.203], [2.729, 1.554, 11.98], [8.429, 9.343, 11.162], [4.31, 6.07, 10.781], [5.266, 5.198, 13.108], [2.296, 3.175, 12.193], [6.573, 4.87, 8.542], [2.074, 9.091, 7.627], [7.853, 4.051, 14.404], [4.095, 3.147, 14.871], [8.966, 1.858, 13.336], [4.489, 0.576, 15.167], [7.832, 2.411, 14.339], [6.244, 4.941, 6.935], [4.938, 7.596, 6.977], [1.471, 7.997, 8.622], [6.199, 8.6, 7.249], [1.042, 6.544, 6.098], [1.518, 5.007, 5.814], [0.704, 3.779, 6.534], [7.625, 1.171, 17.5], [0.648, 5.311, 18.871], [6.245, 6.445, 20.848], [9.745, 3.922, 20.658], [6.343, 4.067, 18.49], [7.995, 5.33, 21.14], [7.99, 9.209, 22.594], [4.871, 7.698, 18.262], [6.245, 3.921, 20.656], [7.888, 10.282, 18.944], [2.744, 6.445, 20.85], [1.496, 0.742, 12.597], [4.494, 5.331, 21.14], [0.993, 0.082, 21.126], [7.998, 6.77, 22.66], [4.544, 10.287, 18.972], [9.744, 1.202, 20.84], [10.084, 9.916, 14.897], [10.441, 6.147, 13.308], [0.123, 2.347, 18.002], [5.86, 2.2, 17.568], [4.492, 9.21, 22.598], [4.494, 6.769, 22.663], [1.344, 0.946, 15.754], [6.242, 9.173, 20.645], [4.492, 3.956, 22.609], [9.744, 6.448, 20.838], [4.492, 1.514, 22.655], [9.745, 9.176, 20.643], [6.245, 7.92, 22.231], [6.405, 5.641, 14.751], [2.404, 7.111, 17.654], [2.744, 9.171, 20.644], [0.838, 6.048, 17.013], [9.608, 3.956, 18.568], [7.996, 2.696, 18.686], [4.068, 1.5, 12.816], [0.993, 5.33, 21.139], [9.745, 7.918, 22.225], [0.995, 3.956, 22.611], [0.994, 1.514, 22.657], [7.774, 6.928, 14.568], [2.744, 7.919, 22.231], [2.743, 1.197, 20.839], [2.252, 8.649, 14.644], [1.159, 9.411, 16.178], [9.744, 2.664, 22.238], [6.244, 2.663, 22.237], [3.354, 9.579, 16.77], [0.175, 1.12, 14.014], [7.993, 3.956, 22.613], [0.795, 3.11, 14.552], [2.742, 3.921, 20.655], [10.022, 4.561, 16.546], [3.022, 2.269, 17.556], [4.492, 0.081, 21.124], [0.989, 6.769, 22.66], [6.244, 1.197, 20.842], [4.34, 0.936, 17.175], [1.39, 2.773, 16.621], [7.994, 1.514, 22.659], [2.968, 8.725, 18.625], [7.956, 5.219, 18.957], [0.058, 7.624, 16.083], [1.244, 9.571, 18.222], [0.993, 9.209, 22.597], [4.131, 8.907, 14.864], [7.994, 0.084, 21.125], [6.352, 1.939, 13.947], [6.246, 10.17, 16.944], [6.209, 9.085, 18.596], [2.744, 2.663, 22.234], [4.658, 5.005, 18.967], [4.864, 7.064, 15.304], [10.089, 4.015, 12.044], [9.796, 4.469, 14.428], [6.096, 4.971, 16.645], [4.148, 5.932, 17.128], [9.501, 8.0, 14.062], [5.221, 3.643, 10.726], [2.574, 4.052, 14.184]]}, "notes_on_the_results": {"known_limit": "Where our DFT code holds a lanthanide's 4f shell in the core, it uses pslibrary's PAW files with an added f projector. That projector was set by agreement with VASP, so a repeat in VASP isn't wholly independent. "}, "run_times": ["melt and quench of 2 cells with the learned potential PET-MAD, 64 runs (153 atoms): 1,889 to 3,567 s each on 4 vCPUs (AMD EPYC, Intel Xeon).", "r²SCAN relaxation in our DFT code, 128 runs (153 atoms): 100 to 646 s each on 16 vCPUs (AMD EPYC, Intel Xeon).", "HSE06 single point in our DFT code, 4 runs (153 atoms): 414 to 759 s each on 16 vCPUs (AMD EPYC)."]}